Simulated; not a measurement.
{"series": "Ions by the loss of X from HfClX3, in the gas", "what_changes": "the ligand X", "about": "These values are gathered from the members' own records, and the series may have further members that aren't given here. A pair of members is compared in the methods that have both. The methods disagree on it if two put it in opposite orders, each by more than any stated margin, and it's otherwise too close to tell if one is within that margin. Signs are counted likewise. A percentage is null where the mean size is within the margin. Agreement between methods doesn't show that they're right.", "quantities": [{"quantity": "the threshold at 0 K of dissociative attachment, with the electron on what is lost, in eV", "methods_and_checks": ["A threshold is the least energy that an electron has to bring for the parts at rest, with no barrier or resonance calculated, and a negative one means that the step gives out energy. Single points in PySCF, in a triple-zeta basis with diffuse functions (quadruple zeta for CCSD(T)), on ωB97X-D3(BJ) structures, with a shared spin–orbit shift and, unless the value is vertical, zero-point energy. A member may never have been made. Each ion has the lowest form that any start reached. Other isomers weren't searched for, and may lie lower. Thresholds of attachment aren't checked against measurements."], "members": [{"member": "e⁻ + HfH3Cl → HfH2Cl + H⁻ (X = H)", "ωB97M-V": 2.6, "PBE0-D3(BJ)": 2.63, "r²SCAN-D4": 2.57, "B2GP-PLYP-D3(BJ)": 2.77, "CCSD(T)": 2.62}, {"member": "e⁻ + HfF3Cl → HfF2Cl + F⁻ (X = F)", "ωB97M-V": 3.58, "PBE0-D3(BJ)": 3.53, "r²SCAN-D4": 3.61, "B2GP-PLYP-D3(BJ)": 3.54, "CCSD(T)": 3.58}, {"member": "e⁻ + HfClBr3 → HfClBr2 + Br⁻ (X = Br)", "ωB97M-V": 1.21, "PBE0-D3(BJ)": 1.25, "r²SCAN-D4": 1.24, "B2GP-PLYP-D3(BJ)": 1.39, "CCSD(T)": 1.24}, {"member": "e⁻ + HfCl(NH2)3 → HfCl(NH2)2 + NH2⁻ (X = NH2, amido)", "ωB97M-V": 3.98, "PBE0-D3(BJ)": 3.94, "r²SCAN-D4": 3.89, "B2GP-PLYP-D3(BJ)": 3.99, "CCSD(T)": 3.87}, {"member": "e⁻ + HfCl(NMe2)3 → HfCl(NMe2)2 + NMe2⁻ (X = NMe2, dimethylamido)", "ωB97M-V": 3.76, "PBE0-D3(BJ)": 3.64, "r²SCAN-D4": 3.56, "B2GP-PLYP-D3(BJ)": 3.83}, {"member": "e⁻ + HfCl(OH)3 → HfCl(OH)2 + OH⁻ (X = OH, hydroxo)", "ωB97M-V": 4.01, "PBE0-D3(BJ)": 3.95, "r²SCAN-D4": 3.95, "B2GP-PLYP-D3(BJ)": 3.98, "CCSD(T)": 3.93}, {"member": "e⁻ + HfCl(OMe)3 → HfCl(OMe)2 + OCH3⁻ (X = OMe, methoxo)", "ωB97M-V": 3.68, "PBE0-D3(BJ)": 3.58, "r²SCAN-D4": 3.55, "B2GP-PLYP-D3(BJ)": 3.74}], "agreement": {"margin": 0.05, "all methods": {"on_each_member's_sign": {"agree": 7, "disagree": 0}, "on_each_pair's_order": {"agree": 17, "disagree": 1, "too_close_to_tell": 3}}, "PBE0-D3(BJ) against ωB97M-V": {"on_each_member's_sign": {"agree": 7, "disagree": 0}, "on_each_pair's_order": {"agree": 19, "disagree": 0, "too_close_to_tell": 2}, "mean_difference": -0.0429, "mean_absolute_difference_as_percent_of_the_mean_size": 1.9, "mean_absolute_difference_in_changes_between_members_as_percent_of_their_mean_size": 6.7}, "r²SCAN-D4 against ωB97M-V": {"on_each_member's_sign": {"agree": 7, "disagree": 0}, "on_each_pair's_order": {"agree": 17, "disagree": 1, "too_close_to_tell": 3}, "mean_difference": -0.0643, "mean_absolute_difference_as_percent_of_the_mean_size": 2.5, "mean_absolute_difference_in_changes_between_members_as_percent_of_their_mean_size": 9.4}, "B2GP-PLYP-D3(BJ) against ωB97M-V": {"on_each_member's_sign": {"agree": 7, "disagree": 0}, "on_each_pair's_order": {"agree": 20, "disagree": 0, "too_close_to_tell": 1}, "mean_difference": 0.06, "mean_absolute_difference_as_percent_of_the_mean_size": 2.5, "mean_absolute_difference_in_changes_between_members_as_percent_of_their_mean_size": 9.9}, "CCSD(T) against ωB97M-V": {"on_each_member's_sign": {"agree": 5, "disagree": 0}, "on_each_pair's_order": {"agree": 9, "disagree": 0, "too_close_to_tell": 1}, "mean_difference": -0.028, "mean_absolute_difference_as_percent_of_the_mean_size": 1.6, "mean_absolute_difference_in_changes_between_members_as_percent_of_their_mean_size": 5.4}}}, {"quantity": "the threshold at 0 K of dissociative ionisation, in eV", "methods_and_checks": ["A threshold is the least energy that an electron has to bring for the parts at rest, with no barrier or resonance calculated, and a negative one means that the step gives out energy. Single points in PySCF, in a triple-zeta basis with diffuse functions (quadruple zeta for CCSD(T)), on ωB97X-D3(BJ) structures, with a shared spin–orbit shift and, unless the value is vertical, zero-point energy. A member may never have been made. Each ion has the lowest form that any start reached. Other isomers weren't searched for, and may lie lower. The check that follows covers only the members that are marked as within it. On 16 measured thresholds of dissociative ionisation (of halomethanes, three hydrides and three carbonyls), ωB97M-V is off by a mean of 0.25 eV (2.1%), which passes the limit of 3% that was set beforehand, as do its trends."], "members": [{"member": "e⁻ + HfH3Cl → HfH2Cl⁺ + H + 2 e⁻ (X = H)", "ωB97M-V": 10.77, "PBE0-D3(BJ)": 10.61, "r²SCAN-D4": 10.71, "B2GP-PLYP-D3(BJ)": 10.68, "CCSD(T)": 10.76}, {"member": "e⁻ + HfF3Cl → HfF2Cl⁺ + F + 2 e⁻ (X = F)", "ωB97M-V": 14.84, "PBE0-D3(BJ)": 14.7, "r²SCAN-D4": 14.85, "B2GP-PLYP-D3(BJ)": 14.86, "CCSD(T)": 14.89}, {"member": "e⁻ + HfClBr3 → HfClBr2⁺ + Br + 2 e⁻ (X = Br)", "ωB97M-V": 12.1, "PBE0-D3(BJ)": 12.12, "r²SCAN-D4": 12.21, "B2GP-PLYP-D3(BJ)": 12.21, "CCSD(T)": 12.17}, {"member": "e⁻ + HfCl(NH2)3 → HfCl(NH2)2⁺ + NH2 + 2 e⁻ (X = NH2, amido)", "ωB97M-V": 11.07, "PBE0-D3(BJ)": 10.91, "r²SCAN-D4": 10.89, "B2GP-PLYP-D3(BJ)": 11.06, "CCSD(T)": 11.07}, {"member": "e⁻ + HfCl(NMe2)3 → HfCl(NMe2)2⁺ + NMe2 + 2 e⁻ (X = NMe2, dimethylamido)", "ωB97M-V": 10.19, "PBE0-D3(BJ)": 10.01, "r²SCAN-D4": 9.95, "B2GP-PLYP-D3(BJ)": 10.21}, {"member": "e⁻ + HfCl(OH)3 → HfCl(OH)2⁺ + OH + 2 e⁻ (X = OH, hydroxo)", "ωB97M-V": 12.57, "PBE0-D3(BJ)": 12.41, "r²SCAN-D4": 12.48, "B2GP-PLYP-D3(BJ)": 12.6, "CCSD(T)": 12.62}, {"member": "e⁻ + HfCl(OMe)3 → HfCl(OMe)2⁺ + OCH3 + 2 e⁻ (X = OMe, methoxo)", "ωB97M-V": 11.64, "PBE0-D3(BJ)": 11.47, "r²SCAN-D4": 11.47, "B2GP-PLYP-D3(BJ)": 11.7}], "agreement": {"margin": 0.05, "all methods": {"on_each_member's_sign": {"agree": 7, "disagree": 0}, "on_each_pair's_order": {"agree": 21, "disagree": 0}}, "PBE0-D3(BJ) against ωB97M-V": {"on_each_member's_sign": {"agree": 7, "disagree": 0}, "on_each_pair's_order": {"agree": 21, "disagree": 0}, "mean_difference": -0.136, "mean_absolute_difference_as_percent_of_the_mean_size": 1.2, "mean_absolute_difference_in_changes_between_members_as_percent_of_their_mean_size": 3.6}, "r²SCAN-D4 against ωB97M-V": {"on_each_member's_sign": {"agree": 7, "disagree": 0}, "on_each_pair's_order": {"agree": 21, "disagree": 0}, "mean_difference": -0.0886, "mean_absolute_difference_as_percent_of_the_mean_size": 1.0, "mean_absolute_difference_in_changes_between_members_as_percent_of_their_mean_size": 8.3}, "B2GP-PLYP-D3(BJ) against ωB97M-V": {"on_each_member's_sign": {"agree": 7, "disagree": 0}, "on_each_pair's_order": {"agree": 21, "disagree": 0}, "mean_difference": 0.02, "mean_absolute_difference_as_percent_of_the_mean_size": 0.4, "mean_absolute_difference_in_changes_between_members_as_percent_of_their_mean_size": 4.0}, "CCSD(T) against ωB97M-V": {"on_each_member's_sign": {"agree": 5, "disagree": 0}, "on_each_pair's_order": {"agree": 10, "disagree": 0}, "mean_difference": 0.032, "mean_absolute_difference_as_percent_of_the_mean_size": 0.3, "mean_absolute_difference_in_changes_between_members_as_percent_of_their_mean_size": 2.2}}}, {"quantity": "the threshold at 0 K of dissociative attachment, with the electron on what remains, in eV", "methods_and_checks": ["A threshold is the least energy that an electron has to bring for the parts at rest, with no barrier or resonance calculated, and a negative one means that the step gives out energy. Single points in PySCF, in a triple-zeta basis with diffuse functions (quadruple zeta for CCSD(T)), on ωB97X-D3(BJ) structures, with a shared spin–orbit shift and, unless the value is vertical, zero-point energy. A member may never have been made. Each ion has the lowest form that any start reached. Other isomers weren't searched for, and may lie lower. Thresholds of attachment aren't checked against measurements."], "members": [{"member": "e⁻ + HfH3Cl → HfH2Cl⁻ + H (X = H)", "note": "In ωB97M-V, HfH2Cl⁻ is a mixture of spins (⟨S²⟩ is 0.19, against 0.00 for a pure singlet), and no energy is corrected for that.", "ωB97M-V": 2.58, "PBE0-D3(BJ)": 2.46, "r²SCAN-D4": 2.46, "B2GP-PLYP-D3(BJ)": 2.57, "CCSD(T)": 2.45}, {"member": "e⁻ + HfF3Cl → HfF2Cl⁻ + F (X = F)", "ωB97M-V": 5.62, "PBE0-D3(BJ)": 5.58, "r²SCAN-D4": 5.83, "B2GP-PLYP-D3(BJ)": 5.62, "CCSD(T)": 5.54}, {"member": "e⁻ + HfClBr3 → HfClBr2⁻ + Br (X = Br)", "ωB97M-V": 3.07, "PBE0-D3(BJ)": 3.29, "r²SCAN-D4": 3.44, "B2GP-PLYP-D3(BJ)": 3.27, "CCSD(T)": 3.02}, {"member": "e⁻ + HfCl(NH2)3 → HfCl(NH2)2⁻ + NH2 (X = NH2, amido)", "ωB97M-V": 4.11, "PBE0-D3(BJ)": 4.01, "r²SCAN-D4": 4.03, "B2GP-PLYP-D3(BJ)": 4.0, "CCSD(T)": 3.85}, {"member": "e⁻ + HfCl(NMe2)3 → HfCl(NMe2)2⁻ + NMe2 (X = NMe2, dimethylamido)", "ωB97M-V": 3.76, "PBE0-D3(BJ)": 3.69, "r²SCAN-D4": 3.65, "B2GP-PLYP-D3(BJ)": 3.82}, {"member": "e⁻ + HfCl(OH)3 → HfCl(OH)2⁻ + OH (X = OH, hydroxo)", "ωB97M-V": 4.97, "PBE0-D3(BJ)": 4.83, "r²SCAN-D4": 4.94, "B2GP-PLYP-D3(BJ)": 4.95, "CCSD(T)": 4.85}, {"member": "e⁻ + HfCl(OMe)3 → HfCl(OMe)2⁻ + OCH3 (X = OMe, methoxo)", "ωB97M-V": 4.53, "PBE0-D3(BJ)": 4.42, "r²SCAN-D4": 4.48, "B2GP-PLYP-D3(BJ)": 4.6}], "agreement": {"margin": 0.05, "all methods": {"on_each_member's_sign": {"agree": 7, "disagree": 0}, "on_each_pair's_order": {"agree": 21, "disagree": 0}}, "PBE0-D3(BJ) against ωB97M-V": {"on_each_member's_sign": {"agree": 7, "disagree": 0}, "on_each_pair's_order": {"agree": 21, "disagree": 0}, "mean_difference": -0.0514, "mean_absolute_difference_as_percent_of_the_mean_size": 2.8, "mean_absolute_difference_in_changes_between_members_as_percent_of_their_mean_size": 9.3}, "r²SCAN-D4 against ωB97M-V": {"on_each_member's_sign": {"agree": 7, "disagree": 0}, "on_each_pair's_order": {"agree": 21, "disagree": 0}, "mean_difference": 0.0271, "mean_absolute_difference_as_percent_of_the_mean_size": 3.4, "mean_absolute_difference_in_changes_between_members_as_percent_of_their_mean_size": 15.8}, "B2GP-PLYP-D3(BJ) against ωB97M-V": {"on_each_member's_sign": {"agree": 7, "disagree": 0}, "on_each_pair's_order": {"agree": 21, "disagree": 0}, "mean_difference": 0.0271, "mean_absolute_difference_as_percent_of_the_mean_size": 1.6, "mean_absolute_difference_in_changes_between_members_as_percent_of_their_mean_size": 8.6}, "CCSD(T) against ωB97M-V": {"on_each_member's_sign": {"agree": 5, "disagree": 0}, "on_each_pair's_order": {"agree": 10, "disagree": 0}, "mean_difference": -0.128, "mean_absolute_difference_as_percent_of_the_mean_size": 3.1, "mean_absolute_difference_in_changes_between_members_as_percent_of_their_mean_size": 5.9}}}]}